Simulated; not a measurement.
{"formula": "C7H5N4Tl", "space_group": "C2/c", "property": "refractive index and optical absorption", "method": {"name": "r²SCAN+rVV10 by independent particles, moved to HSE06's gap, without excitons, local fields, phonons or spin–orbit coupling", "program": "dft", "known_error": "In our tests on 54 crystals with direct gaps over 1.2 eV, it missed the refractive index measured below the gap by 3% on average, while Abbe numbers were about a quarter too high, and absorption near the edge was often only half the measured."}, "notes": ["Local fields would lower the index and the absorption most for light polarised perpendicular to its layers. In our tests on four layered semiconductors, that index less the one within the layers was 0.2 to 0.6 too high, so a large birefringence may be half the real one, and a small one many times too small or of the wrong sign. If p, d or f levels of Tl form a band edge, spin–orbit coupling mixes them, which can brighten a weak or forbidden transition, though not one that parity forbids, and can shrink the spread between polarisations.", "The onsets share the error of HSE06's gap. In our tests on 56 compounds of Tl, Pb or Bi, HSE06 without spin–orbit coupling missed the measured gap by 0.5 eV on average, and was usually too wide.", "Coordinates of k are in the reciprocal axes of the conventional cell.", "The remaining notes are on the crystal's structure and ground state.", "The gap in r²SCAN+rVV10 is typically 20 to 30% too narrow, by our tests.", "With spin–orbit coupling a gap in r²SCAN+rVV10 is usually too narrow, so it needn't be nearer the real one than the gap without."], "caution": "Some of these results are doubtful; see the notes after them.", "structure": {"cell": {"a": 32.35, "b": 3.776, "c": 12.617, "beta": 98.43}, "sites": [["Tl", "8f", 0.0384, 0.0115, 0.3958], ["C", "8f", 0.0979, 0.3763, 0.1455], ["C", "8f", 0.1382, 0.237, 0.1272], ["C", "8f", 0.1506, 0.2478, 0.0257], ["C", "8f", 0.1652, 0.0957, 0.2134], ["C", "8f", 0.1898, 0.1208, 0.0116], ["C", "8f", 0.2041, -0.0327, 0.1986], ["C", "8f", 0.2165, -0.0197, 0.0977], ["N", "8f", 0.0356, 0.4256, 0.6194], ["N", "8f", 0.0487, 0.4285, 0.723], ["N", "8f", 0.0661, 0.4531, 0.0681], ["N", "8f", 0.0877, 0.4487, 0.2424], ["H", "8f", 0.1303, 0.3645, 0.9586], ["H", "8f", 0.155, 0.0865, 0.2914], ["H", "8f", 0.1996, 0.1347, 0.9332], ["H", "8f", 0.2248, 0.1444, 0.7654], ["H", "8f", 0.247, 0.1198, 0.5863]], "relaxed_in": "r²SCAN+rVV10", "starting_structure": "a measured one from the Crystallography Open Database"}, "values": {"refractive_index_at_long_wavelengths": 1.92, "electronic_permittivity": 3.69, "refractive_index_at_589_nm": 1.99, "refractive_index_at_589_nm_by_polarisation": {"along b": 1.76, "at 30° from c": 2.05, "at 22° from a": 2.13}, "birefringence_at_long_wavelengths": 0.325, "birefringence_at_589_nm": 0.374, "abbe_number": 19, "onset_of_direct_absorption_at_1_per_μm_eV": 4.34, "onset_above_band_gap_eV": 0.04, "onset_of_direct_absorption_at_10_per_μm_eV": 4.38, "direct_absorption_at_589_nm_per_μm": 0, "efficiency_of_an_ideal_solar_cell_0.5_μm_thick_by_direct_absorption_percent": 0.0}, "ground_state": {"method": "r²SCAN+rVV10", "program": "dft", "energy_above_hull_meV_per_atom": 243, "magnetic_order": "none"}, "notes_on_the_results": {"notes": ["Every transition is moved up by 0.69 eV, which makes the least direct gap 4.30 eV, as in HSE06. That is also its band gap.", "The transition across r²SCAN+rVV10's least direct gap, at the zone-boundary point k = (0.5, 0.5, 0), is weak: its Kane energy 2|p|²/m is 0.13 eV, as a mean over polarisations. The first transition at that point whose mean Kane energy is 1 eV or more lies 0.09 eV higher. But absorption is strong just above that gap, so the transition across the least direct gap doesn't describe the edge.", "Some polarisation reaches 1 per μm at 4.32 eV, and at 4.46 eV all of them do, a spread of 0.14 eV. The first polarisation lies at 6° from a and the last along b, 90° apart.", "Up to 11 eV, the mean ε₂, smoothed by 0.1 eV, has peaks of 5.9 at 4.9 eV, 5.1 at 5.6 eV, 4.3 at 7.0 eV and 1.9 at 9.0 eV.", "Spin–orbit coupling, which is left out, narrows the least direct gap by 0.22 eV, and may move the onsets by as much.", "The remaining notes are on the crystal's structure and ground state.", "The ground state's band edges weren't searched for again with spin–orbit coupling, so its gap with that may be too wide."]}, "run_times": {"this_property": ["HSE06 single point with band energies (68 atoms, 10 k-points, bands at 6 k-points): 37 s on 32 vCPUs (AMD EPYC).", "r²SCAN+rVV10 single point with independent-particle optics (68 atoms, 40 k-points, 20-point k-mesh for the optics, 308 bands, k·p interpolation between the k-points): 65 s on 16 vCPUs (AMD EPYC).", "r²SCAN+rVV10 single point with independent-particle optics (68 atoms, 40 k-points, 1 k-point for the optics, 107 empty bands): 46 s on 16 vCPUs (AMD EPYC).", "Together these used 49 vCPU-minutes."]}}